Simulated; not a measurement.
{"formula": "Mg6RhPd5", "space_group": "Cmmm", "property": "optical response and colour of a metal", "method": {"name": "r²SCAN", "program": "dft", "known_error": "In our tests on 21 metals, its reflectance near 633 nm missed the measured one by 4 percentage points in the median, but by 19 to 28 in copper, TiN and AuAl₂, and in an earlier test by 38 in VN."}, "notes": ["The spectrum is that of independent particles, without local fields or spin–orbit coupling. The free electrons' damping isn't calculated, but taken as 0.1 eV. The transitions between bands are smeared by 0.1 eV, and their lifetimes, which would smooth peaks and dips, are left out.", "A reflectance is a flat surface's at normal incidence, and the colour is that of its mirror reflection in daylight. They and ε are means over polarisations. The film is free-standing and has that mean ε, and the sunlight is AM1.5G. The sphere is far smaller than the wavelength, and a value for a range is a mean over photon energy.", "The lowest plasmon is taken as the first energy at which ε₁ rises through zero with an ε₂ under 2, or under 5 if that zero is sharp. The strongest peak of energy loss can lie far higher. Over 8 eV ε₁ often grazes zero, so the plasmon can be many eV wide, and another zero could have counted. Its energy hasn't been tested against measurement."], "structure": {"cell": {"a": 4.424, "b": 13.27, "c": 6.312}, "sites": [["Mg", "4k", 0, 0, 0.2459], ["Mg", "8n", 0, 0.3351, 0.2478], ["Rh", "2b", 0.5, 0, 0], ["Pd", "2c", 0.5, 0, 0.5], ["Pd", "4i", 0, 0.1675, 0], ["Pd", "4j", 0, 0.1679, 0.5]], "relaxed_in": "r²SCAN", "starting_structure": "a calculated one from the Alexandria database"}, "values": {"unscreened_plasma_energy_of_free_electrons_eV": 5.53, "least_unscreened_plasma_energy_over_polarisations_eV": 5.29, "polarisation_of_plasmon_and_onset": "none, as they are those of the mean ε", "lowest_plasmon_eV": 14.59, "interband_onset_eV": null, "reflectance_percent": {"450 nm": 56, "550 nm": 62, "633 nm": 65, "650 nm": 65}, "permittivity_at_633_nm": {"ε1": -9.4, "ε2": 13}, "interband_ε2": {"0.5 eV": 75, "0.75 eV": 33, "1 eV": 21, "1.25 eV": 17, "1.5 eV": 15, "2 eV": 13, "3 eV": 7.0, "5 eV": 4.3}, "plasmonic_quality_−ε1/ε2_at_633_nm": 0.7, "colour_CIELAB": {"L*": 83, "a*": 0, "b*": 6, "C*": 6}, "sunlight_absorbed_by_an_opaque_piece_percent": 30, "daylight_through_a_10_nm_film_percent": 34, "width_of_hyperbolic_range_eV": 0.0, "absorption_of_a_small_sphere_in_water_um2_per_um3": {"400 to 700 nm": 26, "700 to 1350 nm": 5.1}, "mean_interband_ε2_from_800_to_2500_nm": 27}, "ground_state": {"method": "r²SCAN", "program": "dft", "energy_above_hull_meV_per_atom": 0, "magnetic_order": "none"}, "notes_on_the_results": {"notes": ["The free electrons' plasma energy is 5.53 eV (5.7 along a, 5.6 along b and 5.3 along c). The mean ε₁ first rises through zero at 6.85 eV, but with an ε₂ of 2.2 that is too damped to count as a plasmon. With such a loss a zero counts only if its width is under a fifth of its energy, and this one's width is 4.19 eV. The lowest zero that is sharp, or has little loss, is the plasmon at 14.59 eV.", "The mean ε₂ of the transitions between bands is already over 1 at 0.3 eV, the lowest energy that is looked at, so no onset is given. A clear window, in which it stays under 1 just above the plasmon, is looked for only where the plasmon lies under 5 eV.", "The absorption of a small sphere of it in water has no strong, clear peak between 0.5 and 5 eV, but rises to 111 μm² per μm³ by 5 eV. The sphere's plasmon needs ε₁ near −3.5 and a small ε₂.", "From 6.79 eV to 6.89 eV, ε₁ is negative for one polarisation and positive for another. But to count as hyperbolic it has to be larger in size than ε₂ in both, and no such range is 0.05 eV wide. Within that stretch it comes nearest at 6.84 eV, where ε is −0.02 + 2.2i along a, 0.06 + 2.2i along b and −0.07 + 2.2i along c."]}, "run_times": {"this_property": ["r²SCAN single point with independent-particle optics (12 atoms, 320 k-points, 80-point k-mesh for the optics, 172 bands, k·p interpolation between the k-points): 2.0 min on 4 vCPUs (AMD EPYC)."]}}